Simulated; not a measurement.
{"formula": "CuHg2AlTe4", "space_group": "Pmn2_1", "property": "electronic permittivity and Born charges", "method": {"name": "HSE06 perturbation theory, with the ions held, on the structure from r²SCAN+rVV10", "program": "dft", "known_error": "In our tests of HSE06 on 19 crystals without moments, the electronic permittivity was typically 2% from the measured one, and at worst 35% too low."}, "notes": ["The structure's stability wasn't tested in HSE06.", "The remaining notes are on the crystal's structure and ground state.", "The ground state's two gaps alone don't show whether spin–orbit coupling has inverted the bands.", "r²SCAN+rVV10 puts Cu's and Ag's filled d levels too high, so such a compound's gap is typically 0.6 to 1.1 eV too narrow, and can close.", "With spin–orbit coupling a gap in r²SCAN+rVV10 is usually too narrow, unless the bands are inverted, so it needn't be nearer the real one than the gap without."], "caution": "Some of these results are doubtful; see the notes after them.", "structure": {"cell": {"a": 8.758, "b": 7.67, "c": 7.291}, "sites": [["Cu", "2a", 0, 0.1577, 0], ["Hg", "4b", 0.2475, 0.3282, 0.4918], ["Al", "2a", 0, 0.8324, 0.4999], ["Te", "2a", 0, 0.1446, 0.6475], ["Te", "2a", 0, 0.8524, 0.1398], ["Te", "4b", 0.244, 0.3191, 0.1053]], "relaxed_in": "r²SCAN+rVV10", "starting_structure": "a calculated one from the Alexandria database"}, "values": {"electronic_permittivity": null, "refractive_index": null, "principal_refractive_indices": null, "birefringence": null, "reflectance_below_the_gap": null, "electronic_polarisability_Å3_per_formula_unit": null, "electronic_permittivity_tensor": null, "born_charges_e": null}, "ground_state": {"method": "r²SCAN+rVV10", "program": "dft", "energy_above_hull_meV_per_atom": 7, "magnetic_order": "none"}, "notes_on_the_results": {"notes": ["The numbers that follow are only as calculated, and are too unsure to count as results. The response to a field didn't converge with the k-points of our usual mesh, and no finer one was run.", "Electronic permittivity ε∞, with the ions held: 8.81 along a, 8.97 along b and 8.93 along c, with a mean of 8.90. Well below the gap and above the vibrations, the mean gives a refractive index of 2.984, and the birefringence is 0.027.", "Born charges in e, as means over directions: Cu +0.84, Hg +2.64, Al +2.39, Te1 −2.18 (principal values −2.67, −2.21 and −1.65), Te2 −2.19 (principal values −2.78, −2.33 and −1.46), Te3 −2.07 (principal values −2.56, −2.25 and −1.40).", "Where the gap without exact exchange is narrow or closed, as it is here, HSE06's electronic permittivity can be far off.", "Spin–orbit coupling may invert the bands, and these values, which leave it out, could then be far off."]}, "run_times": {"this_property": ["HSE06 single point (16 atoms, 3×3×3 k-mesh): 52 s on 16 vCPUs (AMD EPYC).", "HSE06 DFPT permittivity and Born charges with their ground state (16 atoms, 3×3×3 k-mesh): 41 min on 32 vCPUs (AMD EPYC).", "Together these used 22 vCPU-hours."]}}